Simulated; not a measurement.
{"formula": "SrMo2O2(P2O7)2", "space_group": "P2_1/c", "property": "phonon spectrum", "method": {"name": "harmonic phonons by finite displacements in r²SCAN+U", "program": "The DFT code for the forces and phonopy 4.13 for the interpolation, with our own scripts for the force constants and sums", "known_error": "In our tests of r²SCAN on magnetic insulators, mostly with a U, the highest optical frequency at Γ, without any longitudinal shift, was typically 1% from the measured one and at worst 35% (17 crystals), and the entropy, which lacks the spins' part, up to 22% too low (4)."}, "notes": ["The force constants are from frozen waves at 8 distinct wavevectors, on a superlattice that is at least 15 Å across.", "The LO–TO splitting is from Born charges and ε∞ found by perturbation theory with PBEsol+U, on the crystal as relaxed in PBEsol+U, with a U of 4.38 eV on Mo, so the longitudinal modes and the highest frequency are less sure than the rest.", "The optical frequencies at Γ are without the shift of the longitudinal modes.", "The sums over the modes are given whether or not the crystal survives to each temperature, and leave out anharmonicity, thermal expansion and the spins' part.", "An instability between the calculated wavevectors could be missed, as could a weak one to a uniform strain.", "The Debye temperature is that of a Debye spectrum with the same mean frequency, and can lie far from the usual one, which rests on the sound waves.", "The dispersion's lines are in the reciprocal axes of the conventional cell, and run from Γ up to the wave that doubles the primitive cell. A point with * is interpolated, which is least sure for the lowest branches, and can make a real mode imaginary. At ζ = 0 the longitudinal modes have their shift for that direction. Only the lowest and the highest modes are listed, and … stands for the rest.", "Wavevectors q are in the reciprocal axes of the conventional cell.", "The remaining notes are on the crystal's structure and ground state.", "The gap in r²SCAN+U may be too narrow, but a U on Mo or W can also open a gap in a crystal that is really a metal.", "r²SCAN+U can choose the wrong magnetic order, or give one to a crystal that really has none.", "A U can give moments to a compound with one d electron that really has none, as it does the metal SrVO₃, and VO₂, whose ions really pair."], "values": {"has_imaginary_modes": false, "highest_frequency_cm-1": 1264, "optical_frequencies_at_gamma_cm-1": [54, 76, 83, 86, 86, 95, 100, 104, 105, 110, 114, 116, 117, 119, 126, 136, 138, 140, 147, 155, 158, 166, 166, 166, 175, 175, 178, 189, 195, 196, 200, 201, 207, 209, 219, 223, 224, 230, 231, 233, 238, 239, 244, 244, 251, 251, 264, 279, 281, 286, 290, 305, 306, 307, 312, 330, 331, 338, 343, 347, 350, 354, 358, 374, 375, 377, 379, 385, 397, 400, 405, 417, 422, 426, 432, 475, 476, 492, 494, 507, 508, 512, 517, 537, 544, 553, 558, 561, 568, 571, 573, 581, 586, 590, 594, 636, 641, 649, 663, 753, 760, 766, 767, 899, 901, 905, 919, 962, 974, 977, 978, 1007, 1010, 1016, 1021, 1028, 1033, 1036, 1041, 1041, 1054, 1063, 1075, 1079, 1087, 1093, 1101, 1118, 1173, 1192, 1200, 1215, 1219, 1228, 1236], "highest_longitudinal_frequency_at_gamma_cm-1": 1262, "frequencies_at_zone_boundary_cm-1": {"q = (0, 0, 1/2)": [51, 51, 55, 55, 79, 79, 88, 88, 99, 99, 108, 108, 113, 113, 117, 117, 131, 131, 139, 139, 152, 152, 153, 153, 161, 161, 164, 164, 175, 175, 176, 176, 196, 196, 207, 207, 212, 212, 225, 225, 227, 227, 236, 236, 239, 239, 247, 247, 265, 265, 284, 284, 296, 296, 307, 307, 312, 312, 322, 322, 343, 343, 354, 354, 359, 359, 372, 372, 379, 379, 392, 392, 407, 407, 422, 422, 430, 430, 476, 476, 494, 494, 507, 507, 516, 516, 542, 542, 563, 563, 565, 565, 575, 575, 587, 587, 596, 596, 644, 644, 652, 652, 757, 757, 772, 772, 900, 900, 925, 925, 971, 971, 977, 977, 1011, 1011, 1020, 1020, 1030, 1030, 1037, 1037, 1057, 1057, 1080, 1080, 1087, 1087, 1107, 1107, 1148, 1148, 1205, 1205, 1217, 1217, 1234, 1234], "q = (1/2, 0, 1/2)": [54, 54, 70, 70, 78, 78, 84, 84, 97, 97, 105, 105, 108, 108, 126, 126, 129, 129, 134, 134, 148, 148, 152, 152, 161, 161, 168, 168, 172, 172, 186, 186, 196, 196, 205, 205, 219, 219, 225, 225, 231, 231, 231, 231, 243, 243, 248, 248, 258, 258, 277, 277, 288, 288, 310, 310, 311, 311, 329, 329, 341, 341, 349, 349, 363, 363, 378, 378, 380, 380, 398, 398, 399, 399, 419, 419, 438, 438, 476, 476, 490, 490, 503, 503, 517, 517, 548, 548, 552, 552, 570, 570, 576, 576, 583, 583, 587, 587, 643, 643, 652, 652, 755, 755, 768, 768, 903, 903, 906, 906, 973, 973, 989, 989, 1012, 1012, 1018, 1018, 1029, 1029, 1039, 1039, 1053, 1053, 1077, 1077, 1095, 1095, 1108, 1108, 1159, 1159, 1197, 1197, 1227, 1227, 1235, 1235], "q = (1/2, 1/2, 1/2)": [59, 59, 70, 70, 77, 77, 92, 92, 96, 96, 101, 101, 109, 109, 113, 113, 127, 127, 141, 141, 152, 152, 160, 160, 166, 166, 167, 167, 175, 175, 181, 181, 193, 193, 213, 213, 216, 216, 218, 218, 226, 226, 235, 235, 238, 238, 249, 249, 260, 260, 285, 285, 288, 288, 304, 304, 323, 323, 330, 330, 336, 336, 351, 351, 352, 352, 375, 375, 383, 383, 392, 392, 405, 405, 423, 423, 427, 427, 483, 483, 483, 483, 507, 507, 517, 517, 547, 547, 551, 551, 573, 573, 574, 574, 584, 584, 584, 584, 648, 648, 649, 649, 759, 759, 766, 766, 903, 903, 907, 907, 977, 977, 980, 980, 1016, 1016, 1017, 1017, 1027, 1027, 1036, 1036, 1056, 1056, 1076, 1076, 1095, 1095, 1097, 1097, 1140, 1140, 1188, 1188, 1239, 1239, 1251, 1251], "q = (1/2, 1/2, 0)": [59, 59, 67, 67, 74, 74, 84, 84, 93, 93, 97, 97, 112, 112, 117, 117, 128, 128, 147, 147, 152, 152, 163, 163, 166, 166, 168, 168, 173, 173, 188, 188, 192, 192, 206, 206, 212, 212, 220, 220, 228, 228, 234, 234, 242, 242, 248, 248, 259, 259, 278, 278, 294, 294, 307, 307, 318, 318, 328, 328, 336, 336, 351, 351, 361, 361, 374, 374, 376, 376, 395, 395, 403, 403, 420, 420, 430, 430, 482, 482, 485, 485, 507, 507, 518, 518, 545, 545, 548, 548, 564, 564, 576, 576, 581, 581, 602, 602, 642, 642, 650, 650, 758, 758, 768, 768, 900, 900, 909, 909, 972, 972, 985, 985, 1010, 1010, 1022, 1022, 1028, 1028, 1038, 1038, 1051, 1051, 1077, 1077, 1095, 1095, 1100, 1100, 1141, 1141, 1185, 1185, 1225, 1225, 1262, 1262], "q = (0, 1/2, 1/2)": [59, 59, 66, 66, 76, 76, 88, 88, 100, 100, 108, 108, 117, 117, 118, 118, 137, 137, 146, 146, 152, 152, 156, 156, 159, 159, 171, 171, 174, 174, 177, 177, 199, 199, 200, 200, 212, 212, 215, 215, 227, 227, 234, 234, 240, 240, 243, 243, 268, 268, 289, 289, 292, 292, 311, 311, 311, 311, 332, 332, 335, 335, 353, 353, 356, 356, 370, 370, 379, 379, 394, 394, 403, 403, 423, 423, 429, 429, 485, 485, 486, 486, 511, 511, 515, 515, 545, 545, 552, 552, 567, 567, 574, 574, 593, 593, 595, 595, 645, 645, 646, 646, 763, 763, 765, 765, 901, 901, 912, 912, 967, 967, 977, 977, 1011, 1011, 1016, 1016, 1035, 1035, 1038, 1038, 1061, 1061, 1080, 1080, 1083, 1083, 1101, 1101, 1142, 1142, 1188, 1188, 1225, 1225, 1264, 1264], "q = (1/2, 0, 0)": [60, 60, 73, 75, 82, 82, 88, 88, 94, 97, 99, 103, 106, 111, 116, 124, 128, 133, 139, 141, 143, 148, 150, 151, 161, 166, 167, 170, 175, 175, 176, 186, 190, 195, 202, 210, 214, 220, 223, 227, 227, 230, 230, 231, 238, 244, 244, 247, 254, 276, 284, 286, 290, 291, 295, 308, 314, 315, 321, 333, 340, 344, 352, 354, 354, 369, 373, 377, 379, 385, 386, 395, 402, 404, 417, 419, 428, 435, 477, 478, 485, 493, 506, 508, 512, 522, 544, 549, 550, 551, 569, 572, 572, 577, 586, 590, 591, 593, 643, 644, 649, 650, 758, 758, 765, 771, 902, 902, 905, 911, 971, 980, 983, 990, 1010, 1012, 1015, 1022, 1027, 1032, 1036, 1037, 1050, 1061, 1074, 1077, 1098, 1101, 1104, 1104, 1146, 1163, 1178, 1210, 1220, 1223, 1231, 1244], "q = (0, 1/2, 0)": [65, 65, 68, 68, 79, 79, 85, 85, 89, 89, 100, 100, 110, 110, 121, 121, 128, 128, 144, 144, 147, 147, 156, 156, 164, 164, 172, 172, 176, 176, 183, 183, 196, 196, 210, 210, 212, 212, 219, 219, 230, 230, 235, 235, 243, 243, 243, 243, 262, 262, 276, 276, 296, 296, 309, 309, 315, 315, 330, 330, 341, 341, 352, 352, 354, 354, 376, 376, 388, 388, 393, 393, 404, 404, 418, 418, 431, 431, 484, 484, 488, 488, 508, 508, 512, 512, 541, 541, 556, 556, 567, 567, 573, 573, 585, 585, 591, 591, 646, 646, 650, 650, 760, 760, 768, 768, 902, 902, 909, 909, 965, 965, 979, 979, 1008, 1008, 1022, 1022, 1034, 1034, 1038, 1038, 1059, 1059, 1072, 1072, 1087, 1087, 1101, 1101, 1141, 1141, 1192, 1192, 1233, 1233, 1262, 1262]}, "dispersion_cm-1": {"(ζ, 0, 0)": {"ζ = 0": [0, 0, 0, 54, 76, 86, 86, 87, 95, 100, 105, 105, 110, 114, 117, 119, 119, 130, "…", 1200, 1215, 1219, 1228, 1236], "ζ = 1/4*": [38, 49, 62, 66, 68, 84, 85, 88, 91, 98, 100, 105, 105, 112, 114, "…", 1205, 1218, 1225, 1226, 1239], "ζ = 1/2": [60, 60, 73, 75, 81, 82, 88, 89, 94, 97, 99, 103, 106, 111, 116, "…", 1210, 1220, 1223, 1231, 1244]}, "(0, ζ, 0)": {"ζ = 0": [0, 0, 0, 54, 76, 83, 86, 87, 95, 101, 104, 105, 110, 116, 116, 117, 119, 126, "…", 1205, 1215, 1228, 1236, 1262], "ζ = 1/4*": [29, 40, 57, 59, 76, 84, 85, 89, 91, 98, 99, 106, 108, 115, 119, "…", 1203, 1225, 1228, 1252, 1263], "ζ = 1/2": [65, 65, 68, 68, 79, 79, 85, 85, 89, 89, 100, 100, 110, 110, 121, 121, 128, 128, 144, 144, 147, 147, 156, 156, 164, 164, 172, 172, 176, 176, "…", 1101, 1101, 1141, 1141, 1192, 1192, 1233, 1233, 1262, 1262]}, "(0, 0, ζ)": {"ζ = 0": [0, 0, 0, 54, 76, 86, 86, 86, 95, 100, 105, 110, 110, 114, 117, 117, 119, "…", 1210, 1215, 1219, 1233, 1236], "ζ = 1/4*": [26, 27, 48, 66, 73, 78, 85, 87, 94, 104, 107, 107, 109, 115, 116, "…", 1210, 1216, 1218, 1233, 1235], "ζ = 1/2": [51, 51, 55, 55, 79, 79, 88, 88, 99, 99, 108, 108, 113, 113, 117, 117, 131, 131, 139, 139, 152, 152, 153, 153, 161, 161, 164, 164, 175, 175, "…", 1107, 1107, 1148, 1148, 1205, 1205, 1217, 1217, 1234, 1234]}}, "density_of_states": {"bin_width_cm-1": 100, "percent_of_modes": [7, 17, 15, 13, 7, 12, 3, 3, 0, 6, 10, 4, 3]}, "mean_frequency_cm-1": 496, "mean_frequency_by_element_cm-1": {"Sr": 113, "Mo": 266, "P": 640, "O": 513}, "debye_temperature_of_the_mean_frequency_K": 952, "widest_gap_cm-1": 122, "branch_groups": [{"branches": 74, "range_cm-1": [0, 408], "kinetic_energy_percent": {"O": 67, "Mo": 14, "P": 10}}, {"branches": 4, "range_cm-1": [417, 438], "kinetic_energy_percent": {"O": 87}}, {"branches": 4, "range_cm-1": [475, 495], "kinetic_energy_percent": {"O": 74, "P": 23}}, {"branches": 4, "range_cm-1": [503, 522], "kinetic_energy_percent": {"O": 71, "P": 27}}, {"branches": 12, "range_cm-1": [537, 612], "kinetic_energy_percent": {"O": 70, "P": 26}}, {"branches": 4, "range_cm-1": [636, 663], "kinetic_energy_percent": {"O": 68, "P": 29}}, {"branches": 4, "range_cm-1": [753, 777], "kinetic_energy_percent": {"O": 58, "P": 41}}, {"branches": 4, "range_cm-1": [899, 927], "kinetic_energy_percent": {"O": 77, "P": 23}}, {"branches": 28, "range_cm-1": [962, 1264], "kinetic_energy_percent": {"O": 72, "P": 26}}], "zero_point_energy_meV_per_atom": 92.3, "vibrational_free_energy_meV_per_atom": {"50 K": 92, "100 K": 91, "200 K": 83, "298 K": 68, "600 K": -6, "1000 K": -157}, "vibrational_entropy_J_per_K_mol_atoms": {"50 K": 1.2, "100 K": 4.4, "200 K": 11.0, "298 K": 16.8, "600 K": 30.1, "1000 K": 41.6}, "isochoric_heat_capacity_J_per_K_mol_atoms": {"50 K": 2.6, "100 K": 6.8, "200 K": 12.6, "298 K": 16.2, "600 K": 21.4, "1000 K": 23.5}, "isochoric_specific_heat_at_298_K_J_per_g_K": 0.564, "mean_on_site_force_constant_N_per_m": {"Sr": 81, "Mo": 647, "P": 1004, "O": 361}, "rms_displacement_along_one_axis_at_298_K_Å": {"Sr": 0.099, "Mo": 0.068, "P": 0.075, "O": 0.104}, "rms_displacement_along_one_axis_at_0_K_Å": {"Sr": 0.044, "Mo": 0.033, "P": 0.041, "O": 0.06}, "rms_displacement_by_axis_at_298_K_Å": {"Sr": {"a": 0.094, "b": 0.098, "c": 0.1}, "Mo": {"a": 0.066, "b": 0.07, "c": 0.065}, "P": {"a": 0.076, "b": 0.073, "c": 0.071}, "O": {"a": 0.107, "b": 0.106, "c": 0.101}}}, "structure": {"cell": {"a": 7.956, "b": 7.76, "c": 12.309, "beta": 129.27}, "sites": [["Sr", "2a", 0, 0, 0], ["Mo", "4e", 0.3909, 0.2187, 0.8373], ["P", "4e", 0.038, 0.615, 0.2138], ["P", "4e", 0.3456, 0.0981, 0.5638], ["O", "4e", 0.0823, 0.1506, 0.2284], ["O", "4e", 0.0988, 0.7308, 0.6743], ["O", "4e", 0.1372, 0.0048, 0.4312], ["O", "4e", 0.2206, 0.0124, 0.8118], ["O", "4e", 0.2773, 0.2046, 0.6349], ["O", "4e", 0.369, 0.6214, 0.585], ["O", "4e", 0.4289, 0.2202, 0.5106], ["O", "4e", 0.4953, 0.0406, 0.3385]], "relaxed_in": "r²SCAN+U (U = 2.7 eV on Mo)", "starting_structure": "a calculated one from the Materials Project"}, "ground_state": {"method": "r²SCAN+U", "program": "dft", "energy_above_hull_meV_per_atom": 0, "magnetic_order": "antiferromagnetic"}, "notes_on_the_results": {"notes": ["The zone's boundary is listed only where a wave doubles the cell. The softest mode there has 39% of its kinetic energy on O, 27% on Mo, 17% on P and 17% on Sr.", "The forces are those of its calculated antiferromagnetic order at 0 K."]}, "run_times": {"this_property": ["r²SCAN+U single point, 321 runs (spin-polarised): from 34 s (46 atoms, 32 k-points) to 2.5 min (92 atoms, 16 k-points) on 16 vCPUs, summing to 7.7 h.", "PBEsol+U single point, 3 runs (46 atoms, spin-polarised): from 36 s (3×3×3 k-mesh) to 68 s (72 k-points) on 16 vCPUs (AMD EPYC), summing to 2.4 min.", "PBEsol+U search for the lowest filling of the orbitals (46 atoms, 4 k-points, spin-polarised, light settings): 58 s on 4 vCPUs (AMD EPYC).", "PBEsol+U relaxation (46 atoms, 3×3×3 k-mesh, spin-polarised, 9 steps): 79 s on 16 vCPUs (AMD EPYC).", "PBEsol+U single point with band energies, 2 runs (46 atoms, 72 k-points, spin-polarised): 2.1 min (bands at 54 k-points) and 2.2 min (bands at 37 k-points) on 16 vCPUs (AMD EPYC).", "PBEsol+U DFPT permittivity and Born charges with their ground state (46 atoms, 36 k-points, further k-points of its own for the field's response, spin-polarised): 3.2 min on 16 vCPUs (AMD EPYC).", "phonopy, phonon spectrum and thermal properties from given force constants (46 atoms): 17 s on 4 vCPUs (AMD EPYC).", "phonopy, phonon density of states from given force constants (46 atoms): 6 s on 4 vCPUs (AMD EPYC).", "phonopy, phonon dispersion from given force constants (46 atoms): 3 s on 4 vCPUs (AMD EPYC).", "Together these used 126 vCPU-hours."]}}